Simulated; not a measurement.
{"formula": "SrFeTi(PO4)3", "space_group": "R3c", "property": "piezoelectric response", "method": {"name": "r²SCAN+U (U = 2.5 eV on Fe and 1.4 eV on Ti), from the Berry phases and stresses of strained cells, the Born charges and the vibrations at Γ, at 0 K", "program": "dft", "known_error": "In our tests of r²SCAN on three crystals like wurtzite, d₃₃ was 2 to 20% from the measured one, and a soft crystal's coefficients, or those whose electrons' and atoms' parts largely cancel, can be much further off; none of those tests was on a magnet."}, "notes": ["The remaining notes are on the crystal's structure and ground state.", "In our tests on oxides, the gap in r²SCAN with a U missed measured ones by 0.5 eV on average, and was about as often too wide as too narrow.", "r²SCAN+U can choose the wrong magnetic order, or give one to a crystal that really has none."], "values": {"largest_longitudinal_e_C_per_m2": null, "largest_longitudinal_d_pC_per_N": null, "largest_shear_d_pC_per_N": null, "size_of_hydrostatic_d_pC_per_N": null, "largest_longitudinal_g_mV_m_per_N": null, "largest_thickness_coupling_k2_percent": null, "largest_shear_thickness_coupling_k2_percent": null, "largest_clamped_film_e31f_C_per_m2": null, "largest_harvesting_figure_GPa": null, "e_C_per_m2": null, "d_pC_per_N": null}, "structure": {"cell": {"a": 8.515, "c": 22.605}, "sites": [["Sr", "6a", 0, 0, 0.0006], ["Fe", "6a", 0, 0, 0.1483], ["Ti", "6a", 0, 0, 0.3493], ["P", "18b", -0.0011, 0.2881, 0.2478], ["O", "18b", 0.0386, 0.1935, 0.908], ["O", "18b", 0.0365, 0.2111, 0.1927], ["O", "18b", 0.1616, 0.4649, 0.9706], ["O", "18b", 0.1578, 0.4798, 0.2557]], "relaxed_in": "r²SCAN+U (U = 2.5 eV on Fe and 1.4 eV on Ti)", "starting_structure": "a calculated one from the Materials Project"}, "ground_state": {"method": "r²SCAN+U", "program": "dft", "energy_above_hull_meV_per_atom": 4, "magnetic_order": "antiferromagnetic"}, "notes_on_the_results": {"notes": ["No reliable coefficients were found. The lowest vibration at Γ has a frequency of 11i cm⁻¹, which is within its error of zero, so the calculation can't tell whether the crystal would distort. That vibration's kinetic energy is 99% O."]}, "run_times": {"this_property": ["r²SCAN+U finite-difference Γ-point phonons with their ground state (36 atoms, 50 k-points, spin-polarised): 41 min on 16 vCPUs (Intel Xeon).", "r²SCAN+U single point with Berry-phase polarisation, 37 runs (36 atoms, 4×4×4 k-mesh, spin-polarised): 17 to 87 s each on 16 vCPUs, summing to 34 min.", "HSE06 single point (36 atoms, 2×2×2 k-mesh, spin-polarised): 48 s on 16 vCPUs (Intel Xeon).", "HSE06 DFPT permittivity and Born charges with their ground state (36 atoms, 2×2×2 k-mesh, further k-points of its own for the field's response, spin-polarised): 4.2 min on 32 vCPUs (Intel Xeon).", "Together these used 22 vCPU-hours."]}}